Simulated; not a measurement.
{"formula": "VCoP", "space_group": "Pnma", "property": "magnetic moments under pressure", "method": {"name": "r²SCAN, from cells of slightly less and more volume with the shape and atoms relaxed, at 0 K", "program": "dft", "known_error": "In our tests of r²SCAN on three strongly magnetic metals, the net moment's fall with pressure was within 12% of the measured one in two of them, but three times too small in YFe₂, and in 29 crystals whose d ln m/d ln V was 1 or more, another meta-GGA found no magnetic order in half, and typically differed by a factor of two in the rest."}, "notes": ["r²SCAN can give V, Cr or Mn moments that are too large, or that the real metal lacks, and may then make it far too soft. In one test, on ten metals in which a third or more of the atoms were of those elements and had at least 1 μB, three bulk moduli were 24 to 43% below the measured ones, and the rest within 18%.", "The remaining notes are on the crystal's structure and ground state.", "r²SCAN can give a metal moments that are too large, or that the real one lacks, and can choose the wrong order."], "caution": "The crystal's structure or ground state is in some doubt; see the notes after the results.", "structure": {"cell": {"a": 5.818, "b": 3.544, "c": 6.622}, "sites": [["V", "4c", 0.0262, 0.25, 0.1728], ["Co", "4c", 0.1405, 0.25, 0.5619], ["P", "4c", 0.2661, 0.25, 0.8759]], "relaxed_in": "r²SCAN", "starting_structure": "a calculated one from the Materials Project"}, "values": {"log_moment_slope_with_log_volume": 3.54, "hydrostatic_bulk_modulus_GPa": 212}, "ground_state": {"method": "r²SCAN", "program": "dft", "energy_above_hull_meV_per_atom": 0, "magnetic_order": "antiferromagnetic"}, "notes_on_the_results": {"notes": ["With 2% less and more volume (steps of 0.02 in ln V), and the shape and atoms relaxed, in the same magnetic order, the pressure changes by +4.45 and −4.03 GPa, which is a bulk modulus of 212 GPa. Each 1% of volume changes a by 0.35%, b by 0.36% and c by 0.29%.", "The integral of the spin density's size, which is 0.58 μB per atom, changes by −7.14% when squeezed and by +7.00% when stretched, so d ln m/d ln V is 3.54.", "The remaining notes are on the crystal's structure and ground state.", "The ground state's bands, in r²SCAN, touch or overlap only slightly, and that functional can close a real gap."]}, "run_times": {"this_property": ["r²SCAN relaxation in a fixed cell, 6 runs (12 atoms, 600 k-points, spin-polarised): from 37 s (1 step) to 63 s (4 steps) on 16 vCPUs (AMD EPYC), summing to 4.8 min."]}}